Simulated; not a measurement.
{"formula": "CuAuO2", "space_group": "R-3m", "property": "magnetic moments under pressure", "method": {"name": "r²SCAN, from cells of slightly less and more volume with the shape and atoms relaxed, at 0 K", "program": "dft", "known_error": "In our tests of r²SCAN on three strongly magnetic metals, the net moment's fall with pressure was within 12% of the measured one in two of them, but three times too small in YFe₂, and in 29 crystals whose d ln m/d ln V was 1 or more, another meta-GGA found no magnetic order in half, and typically differed by a factor of two in the rest."}, "notes": ["The values leave out spin–orbit coupling.", "The remaining notes are on the crystal's structure and ground state.", "Without a U, r²SCAN can turn an insulating oxide or halide with moments into a metal.", "r²SCAN can give a metal moments that are too large, or that the real one lacks, and can choose the wrong order."], "caution": "The crystal's structure or ground state is in some doubt; see the notes after the results.", "values": {"log_moment_slope_with_log_volume": 0.14, "hydrostatic_bulk_modulus_GPa": 160}, "structure": {"cell": {"a": 2.987, "c": 18.194}, "sites": [["Cu", "3a", 0, 0, 0], ["Au", "3b", 0, 0, 0.5], ["O", "6c", 0, 0, 0.3889]], "relaxed_in": "r²SCAN", "starting_structure": "a calculated one from the Alexandria database"}, "ground_state": {"method": "r²SCAN", "program": "dft", "energy_above_hull_meV_per_atom": 0, "magnetic_order": "antiferromagnetic", "kind_of_order_is_decided_in_this_method": false}, "notes_on_the_results": {"notes": ["With 2% less and more volume (steps of 0.02 in ln V), and the shape and atoms relaxed, in the same magnetic order, the pressure changes by +3.35 and −3.03 GPa, which is a bulk modulus of 160 GPa. Each 1% of volume changes a by 0.46% and c by 0.09%.", "The integral of the spin density's size, which is 0.40 μB per atom, changes by −0.30% when squeezed and by +0.28% when stretched, so d ln m/d ln V is 0.14.", "The remaining notes are on the crystal's structure and ground state.", "The magnetic order is undecided, since the lowest states are too close to rank with confidence.", "A non-collinear magnetic order, of which none was calculated, is likely to be lower.", "In its magnetic order, a distortion strains the crystal by up to 0.2%, which is averaged out in the structure that is given."]}, "run_times": {"this_property": ["r²SCAN relaxation in a fixed cell, 9 runs (16 atoms, 540 k-points, spin-polarised): from 39 s (2 steps) to 2.5 min (3 steps) on 16 vCPUs, summing to 14 min."]}}